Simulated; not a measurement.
{"fragment": "CuO(cod)", "formula": "CuC8H12O", "abbreviations": {"cod": "1,5-cyclooctadiene, C8H12"}, "face": "Cu(111)", "about": "Part of a network of reactions for the thermal atomic layer deposition of Cu on itself. The slab was cut from the crystal at rev-vdW-DF2's lattice (a = 3.608 Å), and is 6.2 Å thick, with its lowest 50% of atoms held. In rev-vdW-DF2's tests of this slab with Cl, CO and an adatom, a finer k-mesh than the energies' moved an energy of adsorption by up to 0.02 eV (1.4%), a wider cell (where the site was the same) by 0.03 eV (2.2%), and more held layers by 0.04 eV (3.0%), where the percentages are of those energies' mean size.", "method": "Plane-wave PAW DFT. rev-vdW-DF2 made the structures and vibrations, from starts that learned potentials proposed, and r²SCAN+rVV10, optB88-vdW and RPBE are single points on those structures. optB88-vdW is close kin to rev-vdW-DF2, so their agreement shows little, and RPBE has no dispersion, so it binds large fragments too weakly. A star marks what is adsorbed. Each fragment is alone in its cell on a clean face, where a film that grows is crowded and rough. Energies are electronic, with no zero-point energy unless they say so. The slab is Cu100, with its lowest 50 atoms held, in a cell of 1.41 nm² by 25 Å, with a dipole correction. Its k-mesh is 2×2 shifted for structures and 3×3 shifted for energies, which are extrapolated from a Gaussian smearing of 0.2 eV. Each energy had a search for lower electronic states. rev-vdW-DF2's also tested for a magnet, and the other methods have spin only where it found one. Free molecules and solids were relaxed in rev-vdW-DF2 too, in cells and meshes of their own, and each method has one cutoff for them and the slab. Atoms count as bonded within 1.22 times the sum of their covalent radii plus 0.1 Å, and hollows of different stacking aren't told apart. Wavenumbers are with the slab held still, so by the reduced mass the stretch of a bond to one of its atoms is too low, by up to about half where that atom is much the lighter.", "search": "The learned potential PET-MAD relaxed 112 starts, which were made by docking it at random sites. It then tried 96 changes to the lowest. Another learned potential relaxed 144 more starts. DFT relaxed 4 of the proposed structures.", "known_errors": ["Against 9 binding energies of H, O and small molecules on Ru, Rh and Ir, derived from measurements, the mean absolute error was 0.33 eV (29% of the mean size) in rev-vdW-DF2, 0.49 (43%) in r²SCAN+rVV10, 0.33 (29%) in optB88-vdW and 0.29 (25%) in RPBE. In rev-vdW-DF2, all of them were too strong. RPBE's error is mostly that of NH₃ and two alkanes, which it binds too weakly or not at all. In rev-vdW-DF2, 7 differences between them of over 0.2 eV (0.61 on average) were 25% off, and 100% had the right sign. So rev-vdW-DF2 missed our pass mark (0.2 eV and 25%, with differences under 50% off and 85% right in sign). Trends between faces are barely tested. No measured case had a halogen, a precursor or a large ligand, or was on Mo or a compound.", "In all 26 whole reactions that were checked against tabulated enthalpies (of metal halides, carbonyls and RuO₄), all four methods put the way from the gaseous precursor to the film too far uphill, by a mean 1.6 to 1.9 eV a molecule (47% to 57% of the mean size). Their spread doesn't show this error, and how it's shared among the steps is unknown.", "A random 75 early fragments were searched again, about three times as hard and from another seed. In rev-vdW-DF2 that found a state over 0.1 eV lower (3% of a mean formation energy) in 6 of them, by at most 0.8 eV. The larger ones among them had had about 50 to 65 starts on PET-MAD, where later ones have 112."], "first_starts_that_became_something_else_on_PET-MAD": {"CuO([CH]1[CH2][CH2][CH]2[CH][CH2][CH2][CH]12)*": 4, "Cu(cyclo[C(O)CH2CH2CHCHCH2CH2CH])* + H*": 1, "Cu(CHCH2CH2CHCHCH2CH2CHO)*": 1, "Cu(cyclo[CH(OH)CH2CHCHCH2CH2CHCH])*": 1}, "formation_energy_eV": {"reaction": "Cu(solid) + 8 CH4(g) + H2O(g) → CuO(cod)* + 11 H2(g)", "rev-vdW-DF2": 7.97, "r²SCAN+rVV10": 8.58, "optB88-vdW": 7.72, "RPBE": 10.59, "range": "2.87 eV, 33% of their mean size (0.86 eV without RPBE)", "signs": "agree"}, "in_rev-vdW-DF2": {"bonded": "Cu to 3 Cu; O to 3 Cu", "bonds_to_the_slab_Å": {"Cu1–Cu(s)": [2.43, 2.5, 2.81], "O22–Cu(s)": [1.94, 1.97, 1.98]}, "own_bonds_Å": {"Cu1–C2": 2.15, "Cu1–C4": 2.14, "C2–C4": 1.38, "C4–C6": 1.51, "C6–C9": 1.55, "Cu1–C12": 2.28, "C9–C12": 1.51, "C12–C14": 1.36, "C14–C16": 1.51, "C2–C19": 1.51, "C16–C19": 1.55, "Cu1–O22": 2.05}, "bader_charge_e": -0.46, "bader_charges_e": {"Cu1": 0.49, "C2": -0.1, "C4": -0.1, "C6": 0.05, "C9": 0.04, "C12": -0.09, "C14": -0.08, "C16": 0.05, "C19": 0.05, "O22": -1.02}, "work_function_eV": {"clean": 5.04, "with_it": 4.0}, "d_band_centre_of_the_bonded_atoms_when_clean_eV": -2.45, "largest_move_of_a_slab_atom_Å": 0.14, "wavenumbers_cm-1": "37 40 44 54 83 90 117 164 173 204 236 281 304 319 342 355 395 405 475 503 649 660 722 740 801 814 841 856 888 946 963 970 982 994 1060 1070 1146 1167 1175 1214 1230 1246 1290 1298 1331 1336 1372 1380 1410 1416 1437 1468 1534 1587 2901 2912 2936 2959 2965 2970 2991 3003 3007 3016 3028 3031", "poses_and_their_eV_above_it_on_the_structures_mesh": [["Cu to 3 Cu; O to 3 Cu", 0.0], ["Cu to 3 Cu; O to 3 Cu", 0.02]], "structure_Å": "Cu1 0.00 0.00 2.01; C2 1.70 -0.38 3.27; H3 2.54 -0.26 2.58; C4 1.08 0.78 3.69; H5 1.45 1.72 3.26; C6 0.11 0.91 4.85; H7 0.41 0.23 5.65; H8 0.20 1.93 5.26; C9 -1.38 0.69 4.46; H10 -1.75 1.60 3.97; H11 -1.97 0.56 5.39; C12 -1.64 -0.47 3.53; H13 -2.51 -0.34 2.87; C14 -0.99 -1.66 3.46; H15 -1.37 -2.39 2.74; C16 0.13 -2.12 4.36; H17 -0.01 -1.72 5.37; H18 0.07 -3.22 4.46; C19 1.53 -1.77 3.83; H20 1.80 -2.47 3.02; H21 2.28 -1.93 4.63; O22 -1.09 1.56 1.26; Cu(s) 1.44 0.17 -0.03; Cu(s) 0.11 -2.01 0.06; Cu(s) -1.25 0.10 -0.07; Cu(s) 0.18 2.44 0.09; Cu(s) -2.49 2.40 0.14"}, "run_times": ["a search for a fragment's poses with the learned potential PET-MAD (122 atoms): 956 s on 16 vCPUs (AMD EPYC).", "relaxations with a learned potential, and not DFT (122 atoms): 20 s on one shared H100.", "rev-vdW-DF2 relaxation of a slab, 5 runs (100 to 122 atoms): 52 to 1,096 s each on 16 vCPUs (AMD EPYC, Intel Xeon).", "rev-vdW-DF2 single point on a slab, with a search for lower electronic states, 3 runs (100 to 122 atoms): 39 to 1,104 s each on 16 vCPUs (AMD EPYC, Intel Xeon).", "r²SCAN+rVV10 single point on a slab, with a search for lower electronic states, 2 runs (100 to 122 atoms): 264 to 283 s each on 16 vCPUs (AMD EPYC).", "optB88-vdW single point on a slab, with a search for lower electronic states, 2 runs (100 to 122 atoms): 194 to 311 s each on 16 vCPUs (Intel Xeon).", "RPBE single point on a slab, with a search for lower electronic states, 2 runs (100 to 122 atoms): 118 to 169 s each on 16 vCPUs (Intel Xeon).", "rev-vdW-DF2 force constants of an adsorbate by finite differences in the DFT code, 4 runs (122 atoms): 842 to 3,711 s each on 16 vCPUs (AMD EPYC, Intel Xeon)."]}